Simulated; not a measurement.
{"film": "amorphous In–Ga oxide (In:Ga = 2:1)", "defect": "an oxygen vacancy", "method": "Plane-wave PAW DFT in VASP 6.6.1, with the potentials In_d, Ga_d_GW, Zn, O and H, at 450 eV, in a periodic amorphous cell of about 72 metal atoms, made self-consistent at the one k-point (¼, ¼, ¼). Each run begins with a rough one in PBEsol, which in a charged cell gives a BRMIX warning, as it starts from neutral atoms. Every run is a single point at a structure that r²SCAN relaxed in our DFT code, in a cell that a learned potential had quenched. A defect's structure is a minimum from a search about one site. It needn't be the lowest there, nor its charge the stable one. The cell has one defect for about 100 O, and a uniform background cancels any charge. Its O are matched to the perfect film's by the least movement, which also names any vacant site, and a distance from the defect is from the nearest of that site and its H. The O K edge is the absorption of X-rays by one O's 1s electron, in the dipole approximation, as the mean of three polarisations. The cell is made self-consistent, without spin, with a whole 1s electron or half of one taken from that O and from the cell, in the meta-GGA r²SCAN or LAK. With that density held, the empty levels are found at four special k-points. A line's energy is its level, plus the cost in total energy of the whole hole in the same functional, plus one constant for each method, which puts crystalline ZnO's highest peak at 537.6 eV, the median of seven published spectra, which span 1.1 eV. Lines are Gaussians, 1 eV wide at half height, and there are no vibrations or excitations of a second electron. Everything is for 528 to 548 eV. The edge is where the cross-section first reaches 0.25 Mb, the mean energy is weighted by it, and a peak is a maximum that stands out by 3% of the highest. An initial-state shift is the depth of r²SCAN's 1s level with no hole, less the mean in the perfect cell. For that, the levels of the half of the atoms that lie furthest from the defect are aligned with the perfect cell's. The O is the hydroxyl's, or at a vacancy the one within 4 Å whose level the vacancy changes most, up or down. It's compared with the O at the same site of the perfect film. A film's spectrum would be the mean over all its O. The initial-state shifts aren't corrected for the charged defect's periodic images or background. In, Ga and Zn count as bonded to O within 2.65, 2.35 and 2.5 Å, and to H within 2.45, 2.2 and 2.25, and H to O within 1.3.", "film's_making": "The film is modelled by 8 cubic, periodic and stoichiometric cells of 180 atoms, with no surface and no hydrogen of their own. A learned potential cooled each from a melt, at 10 K/ps from 1,900 to 700 K, at no pressure. r²SCAN relaxed the cells to zero pressure, though a cube keeps a shear stress of about 1 GPa, and aged them: it put a vacancy (neutral, and +2) or a proton at each O, or a hydride beside each metal atom, relaxed, undid that and relaxed again, and kept any form that was over 0.04 eV lower with no O–O or metal–metal bond. A wider search can still find lower ones. A sputtered or ALD film isn't made so, and its structure may differ.", "known_errors": "At three sites in r²SCAN with a whole hole, a 3×3×3 mesh in place of the four k-points changed the cross-section by 1% on average, and moved the edge and peaks by at most 0.1 eV, though a faint peak can come or go. No larger cell was tried, and no second code has repeated a spectrum.", "lab_check": "Six measured peaks of crystalline β-Ga₂O₃, In₂O₃ and Mg(OH)₂ were compared with our nearest ones. On the scale that we had fixed beforehand, from the highest peaks of ZnO and MgO, r²SCAN's with a whole hole were 1.0 eV off on average, or 30% of the peaks' spacing, which misses our bar of 15%. That matched different peaks of MgO, so after seeing the spectra we set the scale here on ZnO alone. On it the miss is 0.5 eV (15%) with a whole hole in either functional, which is no fresh test. Half a hole does as well on the oxides, but gives no separate first peak in the hydroxide. The heights weren't checked, and we found no measured spectrum of a film like these or of a defect.", "series": "O K edges: oxygen vacancies in amorphous In–Ga oxide (In:Ga = 2:1)", "cell": {"name": "cell 6, site 120", "atoms_with_no_defect": "In48 Ga24 O108", "side_Å": 13.28, "film's_density_g/cm³": 6.44}, "charge": "+2", "metals_about_the_vacant_site_in_the_perfect_film": "In2Ga", "atoms_within_4_Å_of_the_defect_or_described_below,_by_their_numbers_in_this_cell,_xyz_in_Å": "the vacant site: 0.00 0.00 0.00; Ga 71: -1.91 -0.78 -0.24; O 165: -0.84 -1.70 0.99; O 164: -1.76 1.06 -0.62; In 26: 0.94 -0.90 1.87; In 27: -0.20 2.39 0.00; O 119: 2.50 -0.62 0.52; O 118: -0.08 0.71 2.80; O 114: 1.57 2.25 1.07; O 97: -1.86 -1.81 -1.79; In 23: 3.10 1.32 0.05; O 140: -0.88 0.62 -3.34; O 117: -3.43 -0.68 0.80; O 88: 0.45 3.16 -1.72; In 42: -0.40 -1.36 -3.35; O 80: -1.20 3.30 1.54; In 4: -1.84 1.77 2.86; O 176: 3.06 1.38 -2.06", "O": "atom 119", "is": "the most changed O within 4 Å", "neighbours_(and_how_many_O_each_metal_has)": "In at 2.08 Å (5 O), In at 2.09 Å (5 O), In at 2.24 Å (6 O)", "from_the_defect_Å": 2.63, "in_the_perfect_film": "Ga at 1.93 Å (4 O), In at 2.11 Å (5 O), In at 2.28 Å (6 O), In at 2.44 Å (6 O)", "moved_from_there_Å": 0.85, "initial-state_shift_in_r²SCAN_eV": -0.03, "of_which_the_change_from_the_perfect_film_eV": -0.62, "absorption_in_the_perfect_film": {"cross-section_in_Mb_at_every_0.5_eV_from_528_eV": {"r²SCAN, whole hole": "0.00 0.00 0.00 0.00 0.00 0.00 0.02 0.07 0.23 0.54 1.04 1.45 1.36 1.01 0.79 0.74 0.63 0.54 0.56 0.54 0.50 0.51 0.60 0.62 0.53 0.46 0.43 0.42 0.40 0.38 0.32 0.28 0.27 0.29 0.34 0.40 0.41 0.41 0.44 0.48 0.48", "r²SCAN, half a hole": "0.00 0.00 0.00 0.00 0.00 0.01 0.05 0.13 0.26 0.50 0.87 1.25 1.40 1.26 1.14 1.01 0.80 0.72 0.71 0.64 0.60 0.65 0.73 0.72 0.67 0.63 0.58 0.54 0.50 0.43 0.37 0.33 0.33 0.36 0.41 0.44 0.44 0.45 0.48 0.51 0.51", "LAK, whole hole": "0.00 0.00 0.00 0.00 0.00 0.00 0.02 0.09 0.27 0.62 1.14 1.44 1.26 0.94 0.77 0.72 0.58 0.50 0.53 0.50 0.46 0.48 0.56 0.58 0.51 0.45 0.43 0.42 0.40 0.37 0.31 0.27 0.27 0.30 0.35 0.40 0.42 0.41 0.43 0.47 0.46"}, "peaks_in_eV_(and_Mb)": {"r²SCAN, whole hole": "533.6 (1.48), 539.3 (0.63)", "r²SCAN, half a hole": "533.9 (1.40), 539.1 (0.74)", "LAK, whole hole": "533.5 (1.45), 539.3 (0.59)"}, "edge_eV": {"r²SCAN, whole hole": 532.04, "r²SCAN, half a hole": 531.96, "LAK, whole hole": 531.96}, "mean_energy_eV": {"r²SCAN, whole hole": 538.4, "r²SCAN, half a hole": 538.51, "LAK, whole hole": 538.36}}, "absorption_with_the_defect": {"cross-section_in_Mb_at_every_0.5_eV_from_528_eV": {"r²SCAN, whole hole": "0.00 0.00 0.00 0.01 0.03 0.10 0.25 0.47 0.71 0.88 0.95 0.93 0.77 0.62 0.56 0.55 0.59 0.65 0.67 0.69 0.69 0.67 0.60 0.49 0.42 0.42 0.39 0.36 0.33 0.30 0.32 0.35 0.35 0.32 0.31 0.33 0.37 0.38 0.38 0.37 0.36", "r²SCAN, half a hole": "0.00 0.00 0.00 0.02 0.06 0.17 0.30 0.44 0.61 0.82 1.03 1.08 0.93 0.77 0.66 0.68 0.73 0.75 0.79 0.83 0.90 0.91 0.78 0.63 0.58 0.54 0.49 0.43 0.38 0.38 0.41 0.42 0.38 0.34 0.36 0.39 0.41 0.43 0.42 0.40 0.38", "LAK, whole hole": "0.00 0.00 0.00 0.01 0.05 0.13 0.28 0.52 0.74 0.86 0.89 0.86 0.72 0.63 0.59 0.57 0.60 0.62 0.63 0.65 0.66 0.64 0.57 0.48 0.42 0.42 0.39 0.34 0.31 0.30 0.32 0.35 0.34 0.31 0.30 0.33 0.36 0.38 0.37 0.36 0.34"}, "peaks_in_eV_(and_Mb)": {"r²SCAN, whole hole": "533.2 (0.95), 537.7 (0.69), 543.7 (0.36)", "r²SCAN, half a hole": "533.3 (1.09), 538.3 (0.93), 543.3 (0.43), 546.7 (0.43)", "LAK, whole hole": "533.0 (0.89), 538.0 (0.66), 543.6 (0.35), 546.5 (0.38)"}, "edge_eV": {"r²SCAN, whole hole": 531.01, "r²SCAN, half a hole": 530.81, "LAK, whole hole": 530.92}, "mean_energy_eV": {"r²SCAN, whole hole": 538.04, "r²SCAN, half a hole": 538.14, "LAK, whole hole": 537.98}}, "change_from_the_perfect_film_eV": {"edge": {"r²SCAN, whole hole": -1.03, "r²SCAN, half a hole": -1.15, "LAK, whole hole": -1.04}, "mean energy": {"r²SCAN, whole hole": -0.35, "r²SCAN, half a hole": -0.37, "LAK, whole hole": -0.38}}, "run_times": ["r²SCAN ground state, with core levels and field gradients, in VASP, 2 runs (179 to 180 atoms): 545 to 1,035 s each on 16 vCPUs (AMD EPYC, Intel Xeon).", "r²SCAN single point with a core hole, and its absorption at that density, in VASP, 2 runs (179 to 180 atoms): 1,822 to 3,550 s each on 16 vCPUs (AMD EPYC).", "r²SCAN single point with half a core hole, and its absorption at that density, in VASP, 2 runs (179 to 180 atoms): 1,947 to 2,619 s each on 16 vCPUs (AMD EPYC, Intel Xeon).", "LAK single point with a core hole, and its absorption at that density, in VASP, 2 runs (179 to 180 atoms): 1,940 to 2,178 s each on 16 vCPUs (AMD EPYC, Intel Xeon).", "LAK ground state, with core levels and field gradients, in VASP, 2 runs (179 to 180 atoms): 870 to 900 s each on 16 vCPUs (AMD EPYC)."]}